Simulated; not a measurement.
{"formula": "Ba4Si2Te5Se3", "space_group": "P1", "property": "surface energy and band edges", "of": {"face": "(0 1 1)", "terminations": ["Ba, with Te at 0.32 Å beneath it as cut", "Ba, with Te at 0.40 Å beneath it as cut"]}, "method": {"name": "r²SCAN+rVV10 on a slab, with HSE06 for the band edges that are marked so", "program": "dft", "known_error": "In our tests on ten faces, ionisation energies were on average 0.4 eV off in HSE06 and 0.8 in r²SCAN, and up to 1.1 and 1.7 too low (MgO), and seven faces' affinities 0.3 and 0.4 eV off on average, and up to 0.9 and 1.2; the surface energy is untested."}, "notes": ["The slab's two sides differ, so its energy and stress are their means, and any pair of numbers is in the order of the terminations.", "The slab is bare and stoichiometric. A learned potential (PET-OMat) chose its cut and starting positions, from which r²SCAN+rVV10 relaxed it, with its middle held. A reconstruction may have been missed.", "The remaining notes are on the crystal's structure and ground state.", "The gap in r²SCAN+rVV10 is typically 20 to 30% too narrow, by our tests.", "With spin–orbit coupling a gap in r²SCAN+rVV10 is usually too narrow, so it needn't be nearer the real one than the gap without."], "values": {"mean_surface_energy_J_per_m2": 0.31, "ionisation_energy_eV": [4.14, 4.35], "electron_affinity_eV": [2.37, 2.58], "ionisation_energy_hse06_eV": [4.35, 4.56], "electron_affinity_hse06_eV": [2.17, 2.38], "mean_tensile_surface_stress_averaged_over_directions_N_per_m": 0.1, "outer_atoms_move_out_from_slab_middle_A": [{"Ba": -0.3}, {"Ba": -0.31}]}, "structure": {"cell": {"a": 7.277, "b": 7.364, "c": 9.447, "alpha": 71.27, "beta": 89.91, "gamma": 89.97}, "sites": [["Ba", "1a", 0, 0, 0], ["Ba", "1a", 0.0003, 0.9572, 0.5092], ["Ba", "1a", 0.4804, 0.4639, 0.3772], ["Ba", "1a", 0.4864, 0.4251, 0.9035], ["Si", "1a", 0.487, 0.0049, 0.7416], ["Si", "1a", 0.9902, 0.4149, 0.1545], ["Te", "1a", 0.4928, 0.8086, 0.5677], ["Te", "1a", 0.494, 0.8429, 0.0202], ["Te", "1a", 0.754, 0.2279, 0.6791], ["Te", "1a", 0.9918, 0.6124, 0.3273], ["Te", "1a", 0.9946, 0.5866, 0.8785], ["Se", "1a", 0.2387, 0.216, 0.2095], ["Se", "1a", 0.2412, 0.2033, 0.6866], ["Se", "1a", 0.7433, 0.2169, 0.2097]], "relaxed_in": "r²SCAN+rVV10", "starting_structure": "a guess, made by putting other elements into another crystal's structure, and relaxing or resizing it with learned potentials", "slab": {"atoms": 42, "thickness_A": 19.9, "surface_cell": {"a": 7.28, "b": 9.94, "gamma": 90.1}}}, "ground_state": {"method": "r²SCAN+rVV10", "program": "dft", "energy_above_hull_meV_per_atom": 7, "magnetic_order": "none"}, "notes_on_the_results": {"notes": ["The cut breaks 5.5 Ba–Te (3.49 to 4.07 Å) and 4.1 Ba–Se (3.39 to 3.50 Å) bonds per nm², besides 1.4 Ba–Te (4.10 Å) contacts, for the two new faces together.", "The values leave out spin–orbit coupling, which takes the crystal's gap from 1.77 to 1.63 eV, and can move both band edges."]}, "run_times": {"this_property": ["The learned potential PET-OMat, first guess at the structure, which DFT may not use (14 atoms): 13 s on 4 vCPUs (AMD EPYC).", "The learned potential PET-OMat, screening and relaxations of candidate slabs, 3 runs (at most 128 atoms): from 46 s (1 face) to 6.7 min (15 faces) on 16 vCPUs (AMD EPYC), summing to 8.9 min.", "r²SCAN+rVV10 single point, 18 runs: from 7 s (28 atoms, 4 k-points, cell with vacuum) to 81 s (42 atoms, 9 k-points, cell with vacuum) on 16 vCPUs, summing to 11 min.", "r²SCAN+rVV10 single point (14 atoms, 3×3×3 k-mesh): 35 s on 4 vCPUs (Intel Xeon).", "r²SCAN+rVV10 relaxation in a fixed cell, 8 runs (cell with vacuum): from 15 s (28 atoms, 6 k-points, 4 steps) to 2.0 min (42 atoms, 6 k-points, 6 steps) on 16 vCPUs, summing to 5.7 min.", "r²SCAN+rVV10 single point with band energies, 4 runs (42 atoms, 9 k-points, cell with vacuum): from 62 s (bands at 17 k-points) to 3.1 min (bands at 20 k-points) on 16 vCPUs, summing to 7.8 min.", "r²SCAN+rVV10 single point with band energies, 2 runs (14 atoms, bands at 1 k-point): 31 s (18 k-points) and 35 s (24 k-points) on 4 vCPUs (Intel Xeon).", "HSE06 single point with band energies (14 atoms, 24 k-points, bands at 2 k-points): 47 s on 32 vCPUs (Intel Xeon).", "HSE06 single point, 4 runs (28 atoms, 4 k-points, cell with vacuum): 58 to 76 s each on 16 vCPUs (Intel Xeon), summing to 4.5 min.", "Together these used 11 vCPU-hours.", "These runs were for 4 cuts of its faces together."]}}